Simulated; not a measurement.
{"formula": "Ti2AuZn2", "space_group": "P4/mbm", "property": "magnetic moments under pressure", "method": {"name": "r²SCAN, from cells of slightly less and more volume with the shape and atoms relaxed, at 0 K", "program": "dft", "known_error": "In our tests of r²SCAN on three strongly magnetic metals, the net moment's fall with pressure was within 12% of the measured one in two of them, but three times too small in YFe₂, and in 29 crystals whose d ln m/d ln V was 1 or more, another meta-GGA found no magnetic order in half, and typically differed by a factor of two in the rest."}, "notes": ["The values leave out spin–orbit coupling."], "caution": "The crystal's structure or ground state is in some doubt; see the notes after the results.", "values": {"log_moment_slope_with_log_volume": 9.57, "hydrostatic_bulk_modulus_GPa": 123}, "structure": {"cell": {"a": 6.62, "c": 3.596}, "sites": [["Ti", "4g", 0.1673, 0.6673, 0], ["Au", "2b", 0, 0, 0.5], ["Zn", "4h", 0.3695, 0.8695, 0.5]], "relaxed_in": "r²SCAN", "starting_structure": "a calculated one from the Alexandria database"}, "ground_state": {"method": "r²SCAN", "program": "dft", "energy_above_hull_meV_per_atom": 103, "magnetic_order": "antiferromagnetic", "kind_of_order_is_decided_in_this_method": false}, "notes_on_the_results": {"notes": ["With 2% less and more volume (steps of 0.02 in ln V), and the shape and atoms relaxed, in the same magnetic order, the pressure changes by +2.58 and −2.35 GPa, which is a bulk modulus of 123 GPa. Each 1% of volume changes a by 0.23% and c by 0.55%.", "The integral of the spin density's size, which is 0.20 μB per atom, changes by −20.27% when squeezed and by +18.01% when stretched, so d ln m/d ln V is 9.57.", "The remaining notes are on the crystal's structure and ground state.", "The magnetic order is undecided, since the lowest states are too close to rank with confidence. Only some starts reach its moments, and DFT often gives such a metal moments that the real one lacks, so this one's may not be real."]}, "run_times": {"this_property": ["r²SCAN relaxation in a fixed cell, 5 runs (20 atoms, 288 k-points, spin-polarised): from 55 s (1 step) to 2.6 min (2 steps) on 16 vCPUs (Intel Xeon), summing to 7.6 min."]}}